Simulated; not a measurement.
{"material": "amorphous Si₇₀Y₁₈B₁₂ oxynitride with 57% N", "family": "silicate glasses and oxynitrides", "design": {"base": "Si", "second": "Y", "second_percent": 18, "third": "B", "third_percent": 12, "fourth": null, "fourth_percent": 0, "nitrogen": 57}, "nominal_atomic_percent": {"B": 4.92, "N": 33.64, "O": 25.37, "Si": 28.69, "Y": 7.38}, "method": "One cell of this glass, which learned potentials quenched from the melt and DFT then relaxed. One cell's values scatter about the glass's. Springs kept the hot anions from pairing. So fast a quench leaves more disorder than a real glass has, and the composition may really crystallise or unmix. VASP then calculated the cells in r²SCAN+rVV10 at one k-point, without spin. A cell counts as relaxed if no force is over 0.15 eV/Å. A learned potential proposes how the ions follow a strain or a field, and directions in which it slides are pinned. That can leave one cell's modulus a fifth too high. The moduli are Voigt's averages, an upper bound. Neighbours are counted within 1.32 times the cation's usual distance to its three nearest anions, and their means are over the cations. The mean bond length averages each kind of bond's median. The formation energy is from the elements' crystals and molecules, whose runs had their own cutoff and k-meshes, with no correction. The electrons' responses are plain r²SCAN's. The spectrum is of independent electrons on a finer mesh, with the empty bands raised by HSE06's shift. Tauc's line is fitted where α is 30,000 to 200,000 per cm, and no gap is given where it ends well below the cells' lowest transitions. The index is at 633 nm, from ε∞ in a finite field, with that spectrum's dispersion.", "check_against_measurements": {"summary": "Against measurements on dense films and bulk glasses of oxides and oxynitrides, this method's mean error, and its root-mean-square error in a change, were: density 1% low and 5% (45 cases); Young's modulus 18% low and 21% (29 cases); index 1% high and 3% (34 cases); dielectric constant κ 3% low and 37% (76 cases); Tauc gap 13% low and 23% (31 cases, and 1 with no value). Over amorphous materials of all sorts, they were 1% high and 2% for 50 bond lengths, and 1% high and 13% for 53 coordination numbers. No formation energy or thermal conductivity was compared.", "properties": {"density": {"bar": "met", "least_change_taken_as_resolved": "12%"}, "Young's modulus": {"bar": "missed, with an error in a change of 21% (23% among films), against a bar of 11% and 64% for predicting no change", "least_change_taken_as_resolved": "26%"}, "refractive index": {"bar": "missed, with an error in a change of 4.1% among films, against a bar of 3.5% and 19% for predicting no change", "least_change_taken_as_resolved": "7%"}, "dielectric constant κ": {"bar": "missed, with an error in a change of 37% (45% among films), against a bar of 15% and 90% for predicting no change", "least_change_taken_as_resolved": "57%"}, "Tauc gap": {"bar": "missed, with an error in a change of 23%, against a bar of 9% and 39% for predicting no change", "least_change_taken_as_resolved": "26%"}, "mean bond length": {"bar": "missed, with an error in a change of 2.7% among films, against a bar of 2% and 22% for predicting no change", "least_change_taken_as_resolved": "4%"}, "mean coordination number": {"bar": "missed, with an error in a change of 13% (15% among films), against a bar of 10% and 69% for predicting no change", "least_change_taken_as_resolved": "17%"}}}, "caution": "Some of these results are doubtful; see the notes after them.", "atoms_in_the_cell": {"B": 5, "N": 34, "O": 25, "Si": 29, "Y": 7}, "density_g_per_cm3": 3.225, "youngs_modulus_gpa": 134.628, "mean_coordination": 4.146, "mean_bond_length_angstrom": 1.828, "formation_energy_ev_per_atom": -1.908, "static_dielectric_constant": 8.442, "refractive_index": 1.896, "tauc_gap_ev": 4.215, "bulk_modulus_gpa": 96.98, "shear_modulus_gpa": 53.06, "electronic_dielectric_constant": 3.497, "hse06_gap_between_levels_at_gamma_ev": 4.096, "failures": [], "structure_from_the_learned_potential": {"cubic_cell_side_angstrom": 10.696, "positions_angstrom": {"B": [[4.603, 9.381, 10.657], [9.099, 4.8, 9.923], [9.229, 0.143, 5.925], [9.744, 2.749, 9.755], [0.342, 0.0, 4.918]], "N": [[8.886, 1.875, 2.29], [6.212, 0.61, 5.589], [9.97, 7.618, 7.371], [1.718, 8.349, 7.359], [6.56, 2.793, 7.547], [10.192, 10.128, 8.657], [3.604, 10.299, 6.67], [9.825, 4.644, 2.454], [10.481, 10.104, 6.069], [6.557, 7.471, 2.382], [0.519, 9.917, 0.678], [10.544, 1.42, 4.642], [5.325, 9.882, 1.135], [4.08, 0.043, 3.937], [7.914, 2.784, 4.851], [1.218, 9.957, 4.026], [8.891, 5.844, 9.233], [8.593, 10.679, 4.552], [8.615, 0.955, 6.917], [5.924, 5.951, 10.245], [1.208, 5.483, 7.877], [1.339, 7.708, 2.595], [4.008, 2.121, 5.998], [7.171, 3.978, 2.234], [7.198, 0.348, 9.182], [6.791, 8.389, 4.998], [9.237, 3.703, 0.021], [1.816, 0.796, 9.869], [2.94, 0.446, 1.793], [5.365, 3.745, 3.953], [9.539, 1.352, 9.983], [4.657, 7.591, 7.013], [4.406, 4.115, 1.129], [7.923, 8.261, 9.385]], "O": [[10.225, 3.195, 8.542], [8.082, 9.404, 1.318], [5.392, 1.748, 2.009], [7.23, 6.778, 7.211], [3.25, 9.262, 10.618], [2.235, 1.845, 4.127], [4.543, 1.73, 9.208], [0.87, 3.99, 4.194], [1.775, 3.782, 9.752], [6.712, 2.589, 10.362], [3.629, 6.732, 1.17], [9.948, 4.696, 6.347], [6.703, 9.342, 7.323], [1.868, 5.137, 2.17], [5.307, 9.067, 9.557], [1.328, 6.373, 10.659], [7.478, 5.642, 4.42], [4.32, 4.804, 6.292], [6.505, 10.278, 3.118], [1.079, 2.703, 1.752], [8.988, 7.551, 3.595], [0.861, 7.004, 5.25], [1.224, 2.895, 6.581], [3.089, 8.187, 4.973], [3.537, 5.583, 9.52]], "Si": [[5.49, 3.44, 2.169], [7.377, 7.251, 3.822], [0.729, 4.052, 2.488], [0.273, 4.074, 7.386], [6.217, 7.997, 6.572], [7.06, 4.058, 3.987], [8.836, 0.528, 8.57], [2.029, 6.597, 1.479], [6.156, 1.983, 8.986], [1.905, 5.355, 9.479], [3.339, 8.618, 6.593], [0.129, 9.142, 7.44], [0.197, 0.221, 10.023], [4.495, 5.608, 0.298], [1.706, 8.117, 4.182], [4.662, 0.279, 2.339], [6.775, 9.396, 8.938], [4.549, 3.532, 5.427], [6.606, 9.072, 1.97], [4.494, 0.554, 5.56], [8.938, 1.622, 3.953], [6.987, 10.099, 4.694], [2.16, 10.343, 0.456], [7.231, 1.894, 6.311], [2.471, 0.38, 3.461], [0.817, 6.909, 6.991], [1.046, 2.569, 4.949], [8.792, 3.513, 1.757], [8.549, 7.184, 8.251]], "Y": [[2.896, 1.382, 7.876], [7.449, 0.952, 0.793], [7.613, 6.777, 0.4], [9.883, 5.668, 4.466], [2.816, 2.593, 0.481], [5.313, 5.609, 8.056], [10.113, 9.188, 2.422]]}}, "structure_relaxed_by_dft": {"cubic_cell_side_angstrom": 10.682, "positions_angstrom": {"B": [[4.577, 9.354, 10.642], [9.084, 4.776, 9.882], [9.228, 0.178, 5.916], [9.726, 2.743, 9.758], [0.355, 10.668, 4.907]], "N": [[8.874, 1.879, 2.284], [6.196, 0.628, 5.583], [9.96, 7.596, 7.34], [1.715, 8.336, 7.338], [6.549, 2.803, 7.555], [10.168, 10.106, 8.636], [3.59, 10.295, 6.67], [9.824, 4.647, 2.453], [10.462, 10.088, 6.051], [6.506, 7.447, 2.375], [0.488, 9.894, 0.686], [10.52, 1.414, 4.65], [5.299, 9.864, 1.131], [4.079, 0.053, 3.942], [7.9, 2.793, 4.851], [1.232, 9.934, 4.023], [8.873, 5.82, 9.187], [8.576, 10.674, 4.542], [8.605, 0.977, 6.906], [5.951, 5.99, 10.254], [1.228, 5.47, 7.866], [1.354, 7.71, 2.576], [3.975, 2.13, 6.001], [7.158, 3.977, 2.247], [7.172, 0.354, 9.164], [6.765, 8.388, 4.982], [9.222, 3.701, 0.028], [1.799, 0.772, 9.864], [2.933, 0.424, 1.793], [5.339, 3.746, 3.952], [9.519, 1.345, 9.967], [4.653, 7.575, 7.023], [4.405, 4.12, 1.115], [7.929, 8.259, 9.357]], "O": [[10.191, 3.209, 8.539], [8.053, 9.357, 1.308], [5.369, 1.75, 1.992], [7.233, 6.772, 7.181], [3.222, 9.223, 10.604], [2.225, 1.833, 4.129], [4.53, 1.719, 9.213], [0.869, 3.986, 4.195], [1.834, 3.739, 9.682], [6.705, 2.586, 10.364], [3.644, 6.742, 1.177], [9.941, 4.717, 6.35], [6.693, 9.329, 7.306], [1.892, 5.138, 2.198], [5.298, 9.053, 9.545], [1.349, 6.323, 10.643], [7.448, 5.64, 4.425], [4.33, 4.813, 6.31], [6.48, 10.277, 3.104], [1.1, 2.712, 1.729], [8.948, 7.534, 3.571], [0.872, 6.991, 5.226], [1.21, 2.888, 6.578], [3.11, 8.174, 4.966], [3.577, 5.577, 9.504]], "Si": [[5.48, 3.447, 2.168], [7.333, 7.238, 3.811], [0.742, 4.054, 2.484], [0.275, 4.072, 7.389], [6.198, 7.987, 6.556], [7.037, 4.053, 3.991], [8.816, 0.528, 8.548], [2.044, 6.587, 1.48], [6.146, 1.974, 8.981], [1.949, 5.328, 9.451], [3.344, 8.607, 6.595], [0.128, 9.126, 7.413], [0.179, 0.202, 10.006], [4.518, 5.624, 0.312], [1.729, 8.1, 4.168], [4.66, 0.274, 2.349], [6.764, 9.383, 8.921], [4.516, 3.542, 5.425], [6.568, 9.05, 1.969], [4.478, 0.568, 5.563], [8.924, 1.63, 3.948], [6.973, 10.102, 4.691], [2.134, 10.307, 0.465], [7.214, 1.906, 6.308], [2.474, 0.371, 3.461], [0.824, 6.891, 6.975], [1.038, 2.564, 4.946], [8.781, 3.523, 1.758], [8.544, 7.175, 8.222]], "Y": [[2.868, 1.392, 7.88], [7.44, 0.944, 0.796], [7.654, 6.808, 0.405], [9.86, 5.678, 4.468], [2.849, 2.566, 0.468], [5.372, 5.578, 8.067], [10.088, 9.183, 2.445]]}}, "notes_on_the_results": {"known_limit": "Over the 6 cells of amorphous Si₇₀Y₁₈B₁₂ oxynitride with 57% N, 3 of the 30 B atoms have only two neighbours. The learned potential's fast quench often leaves such atoms, so boron's coordination here, and the properties that depend on it, needn't be a real glass's."}, "run_times": ["melt and quench on the learned potential PET-MAD-S 1.6 (with VASP's single points, to correct its pressure), 6 runs (100 atoms): 3,390 to 6,471 s each on 4 vCPUs (AMD EPYC, Intel Xeon).", "r²SCAN+rVV10 relaxation in VASP, 6 runs (100 atoms): 322 to 657 s each on 16 vCPUs (AMD EPYC).", "r²SCAN response to a field in VASP, 4 runs (100 atoms): 961 to 2,166 s each on 16 vCPUs (AMD EPYC).", "r²SCAN+rVV10 force constants in VASP, 4 runs (100 atoms): 483 to 592 s each on 16 vCPUs (AMD EPYC).", "r²SCAN+rVV10 elastic constants in VASP, 6 runs (100 atoms): 577 to 1,160 s each on 16 vCPUs (AMD EPYC, Intel Xeon).", "HSE06 levels in VASP, 4 runs (100 atoms): 146 to 222 s each on 16 vCPUs (AMD EPYC).", "r²SCAN optical spectrum in VASP, 4 runs (100 atoms): 390 to 806 s each on 16 vCPUs (AMD EPYC)."]}